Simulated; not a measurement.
{"formula": "CaEuAl3O7", "space_group": "P2_1", "property": "effective masses", "method": {"name": "r²SCAN without spin–orbit coupling or phonons, as the bare bands' conductivity masses, averaged over each edge's carriers at 300 K", "program": "The DFT code and BoltzTraP2 26.3.1"}, "notes": ["A carrier's mass is the harmonic mean over directions.", "The distance to the next band is the least at one k-point, among the states within 0.1 eV of the edge.", "A density-of-states mass is that of one band with both spins which would hold as many carriers.", "Spin–orbit coupling on its heavy atoms can change the masses markedly.", "The moments are held in their order, which a real crystal may have lost at 300 K. Another order, even of nearly the same energy, can halve or double a heavy mass.", "Values are capped at 50 mₑ. A heavier mass is only rough, and the interpolation's noise can make it far too light.", "Coordinates of k are in the reciprocal axes of the conventional cell.", "The remaining notes are on the crystal's structure and ground state.", "r²SCAN puts Eu's filled 4f levels too high, which narrows the gap of a compound of divalent Eu or closes it, and its volume can be 5% too small. It also binds trivalent Eu too weakly, by about 0.6 eV for each Eu atom beyond its usual error, in our test against measurement.", "Beside the open 4f shell of trivalent Ce, Eu or Yb, the gap in r²SCAN usually opens at the 4f levels, and was 4 to 8 times too narrow in our tests on five oxides.", "r²SCAN can choose the wrong magnetic order, or give one to a crystal that really has none."], "caution": "Some of these results are doubtful; see the notes after them.", "structure": {"cell": {"a": 5.092, "b": 7.72, "c": 7.729, "beta": 89.69}, "sites": [["Ca", "2a", 0.023, 0, 0.4203], ["Eu", "2a", 0.0051, 0.6801, 0.0939], ["Al", "2a", 0.4549, 0.4859, 0.8923], ["Al", "2a", 0.463, 0.1982, 0.6054], ["Al", "2a", 0.5013, 0.8413, 0.7584], ["O", "2a", 0.1974, 0.6983, 0.3786], ["O", "2a", 0.2047, 0.9816, 0.099], ["O", "2a", 0.2843, 0.4212, 0.0826], ["O", "2a", 0.3044, 0.6878, 0.8636], ["O", "2a", 0.3037, 0.008, 0.6773], ["O", "2a", 0.3124, 0.3535, 0.7375], ["O", "2a", 0.3228, 0.2349, 0.4033]], "relaxed_in": "r²SCAN", "starting_structure": "a guess, made by putting other elements into another crystal's structure, and relaxing or resizing it with learned potentials"}, "values": {"electron_mass_mₑ": 25, "electron_masses_by_direction_mₑ": {"along b": 9.1, "along [10−1]": "over 50", "at 24° from [101]": "over 50"}, "electron_density_of_states_mass_mₑ": 13, "effective_density_of_conduction_states_at_300_K_per_cm3": 1.2e+21, "conduction_bottom_at": "zone-boundary point k = (0, 0, 0.5)", "distance_to_the_next_conduction_band_of_its_spin_eV": 0.0, "distance_to_the_conduction_bottom_of_the_other_spin_eV": 3.91, "hole_mass_mₑ": 11, "hole_masses_by_direction_mₑ": {"normal to the bc plane": 5.4, "along b": 15, "along c": "over 50"}, "hole_density_of_states_mass_mₑ": 7.4, "effective_density_of_valence_states_at_300_K_per_cm3": 5.1e+20, "valence_top_at": "near k = (0.5, 0.23, 0.5)", "distance_to_the_next_valence_band_of_its_spin_eV": 0.0, "distance_to_the_valence_top_of_the_other_spin_eV": 0.31}, "ground_state": {"method": "r²SCAN", "program": "dft", "energy_above_hull_meV_per_atom": 24, "magnetic_order": "ferromagnetic", "kind_of_order_is_decided_in_this_method": false}, "notes_on_the_results": {"notes": ["Electrons, whose edge lies at the zone-boundary point k = (0, 0, 0.5): 9.11 mₑ along b, 190 along [10−1] and 350 at 24° from [101], with a harmonic mean of 25.4. Their density-of-states mass, that of one band with both spins which would hold as many carriers as all their valleys do, is 13.4 mₑ. At the edge's own wavevector, the next band of its spin lies 0.09 eV higher. Among the states within 0.1 eV of the edge, that vertical distance falls to zero. The other spin's edge lies about 3.91 eV higher.", "Holes, whose edge lies at a point near k = (0.5, 0.23, 0.5): 5.38 mₑ normal to the bc plane, 15.1 along b and 65 along c, with a harmonic mean of 11.2. Their density-of-states mass, that of one band with both spins which would hold as many carriers as all their valleys do, is 7.42 mₑ. At the edge's own wavevector, the next band of its spin lies 0.12 eV lower. Among the states within 0.1 eV of the edge, that vertical distance falls to zero. The other spin's edge lies about 0.31 eV lower.", "The gap of these bands, 0.65 eV, is well under HSE06's, 3.22, so their edges may be other states than the real ones, or have other shapes.", "The remaining notes are on the crystal's structure and ground state.", "Its Eu has a moment of about 6 μB, which marks it as trivalent, or nearly so. The real trivalent ion has no moment in its ground state, since its orbital moment, which is left out here, cancels its spin. r²SCAN also puts its one empty majority-spin 4f level at or just above the Fermi level, which closes any real gap or makes it far too narrow.", "The magnetic order is undecided, since the lowest states are too close to rank with confidence."], "on_the_method": {"known_error": "We have no test on magnets or on bands as narrow as its electrons' and holes', whose masses depend strongly on the functional, and whose real carriers often hop as small polarons."}}, "run_times": {"this_property": ["r²SCAN single point with band energies, 6 runs (24 atoms, 128 k-points, spin-polarised): from 16 s (bands at 1 k-point) to 66 s (bands at 56 k-points) on 16 vCPUs, summing to 4.3 min.", "BoltzTraP2, band interpolation and Boltzmann transport (24 atoms, 14 bands, 317 irreducible k-points): 13 s on 4 vCPUs (AMD EPYC).", "Together these used 70 vCPU-minutes."]}}